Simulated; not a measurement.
{"material": "A free film of rutile (P4₂/mnm) GeO2 with (110) faces, 6 layers of cations thick, in a 2×1 cell, at its crystal's own lattice, bare, doped with 1 × (2 Sc for Ge and 1 O vacancy) in the cell", "series": ["A free film of rutile (P4₂/mnm) GeO2 with (110) faces, 6 layers of cations thick, in a 2×1 cell, at its crystal's own lattice, bare, doped with 1 × (a dopant's neutral group) in the cell. What changes is the dopant.", "A free film of a compound in the phase rutile (P4₂/mnm) with (110) faces, 6 layers of cations thick, in a 2×1 cell, at its crystal's own lattice, bare, doped with 1 × (2 Sc for the host's cation and 1 O vacancy) in the cell. What changes is the compound."], "method": "Plane-wave PAW DFT in VASP 6.6.1, with static nuclei and a 600 eV cutoff, on a neutral periodic film of Ge22Sc2O47 with 14 Å of vacuum and a dipole correction. It was cut from the crystal's r²SCAN+rVV10 structure (indexed on a cell of 4.404, 4.404 and 2.875 Å at 90.0°, 90.0° and 90.0°), with a face of 5.749 × 6.228 Å at 90.0°. Energies are on a 3×3 k-mesh. Levels are on a 3×4 one with Γ, which can miss a band's edge, and so are HSE06's energies, as differences from r²SCAN+rVV10's. One-shot HSE06 is HSE06's energy and levels on r²SCAN+rVV10's orbitals, without self-consistency. There is no vibrational energy, substrate or electrode. The cell has 24 cation sites, 4 in each layer, so the dopants aren't dilute. At each depth the learned potential PET-MAD, with an electrostatic term of ours, searched their sites and surroundings, from the undoped film's r²SCAN+rVV10 structure. The dopants stay in the named layers of cations, or for an anion beside them, and anything that only balances their charge may lie about a layer further. The middle is only 2 layers under a face's, so it isn't the bulk. It is both central layers, which dopants may share, so the sign of the vacuum's step there can depend on which the search took. r²SCAN+rVV10 relaxed the lowest few, with every atom free and steps from PET-MAD, and the other functionals' values are single points on the lowest that keeps the phase, or failing that the lowest. For the solution energy the undoped film takes up 2 cations of bixbyite Sc2O3 and gives off 2 cations of rutile GeO2. By our own mark, a doped film keeps its phase if the bonds of the half of its cations that lie furthest from the dopants are, as vectors, within 0.16 Å of the undoped film's on average.", "known_errors": ["r²SCAN+rVV10's segregation energies, against 4 estimated from annealed surfaces (Y in ZrO2 and Al2O3, Ca in MgO and Mg in Al2O3): 143% off on average (our mark is 50%), and 3 are too large in size; 4 of 4 have the right sign. This missed our marks. Their trends across dopants, and the solution energies, are unchecked.", "The crystals' ionisation energies in HSE06, one-shot or self-consistent, against 9 from photoemission on oxides and GaN: 7% off on average (our mark is 10%), and 3 are too large in size; the changes between them are 71% off (mark 50%), and 24 of 27 go the right way. This missed our marks.", "A search with twice the effort, from another seed, found a lower form, by over 0.05 eV a cell, in 3 of 35 of the dopants' depths that keep their phase. The largest gain was 1.05 eV a cell, or 70% of their mean solution energy.", "In PBEsol, Quantum ESPRESSO's energies for each area differ from VASP's by 1.1% on average, in 82 of our bare films.", "On average over the 15 of our bare GeO2 films that had both, one-shot HSE06 differs from self-consistent HSE06 by 0.5% in the energy for each area, +0.01 eV (+0.1%) in the ionisation energy and -0.02 eV (-0.6%) in the gap.", "A dopant's own empty level may be further off. One-shot gaps are wider than self-consistent ones by 10% in TiO2, 32% in CeO2, and within 5% of them in our other compounds that had both.", "A doped film often has several nearly tied forms, and which is lowest can change the vacuum's step by 1 eV, or as much as its whole size."], "doubts": ["Some of these results are doubtful; see the notes after them."], "thickness_at_the_crystal's_density_nm": 1.87, "segregation_energy_eV_per_Sc": {"about": "The film's energy with the dopants there, over that with them in its middle.", "in the top layer": {"r²SCAN+rVV10": -1.435, "r²SCAN": -1.356, "PBEsol": -1.232, "LDA": -1.285, "one-shot HSE06": -1.283, "methods_agree_on_the_sign": "yes"}, "in the second layer": {"r²SCAN+rVV10": -0.27, "r²SCAN": -0.237, "PBEsol": -0.213, "LDA": -0.305, "one-shot HSE06": -0.277, "methods_agree_on_the_sign": "yes"}}, "about_the_edges": "Against the vacuum beside each face. The film's own edges are its last filled and first empty levels, wherever in the film they lie.", "the_undoped_film's_own_edges_eV": {"r²SCAN+rVV10": {"top": {"ionisation_energy": 8.2, "electron_affinity": 6.05}, "bottom": {"ionisation_energy": 8.2, "electron_affinity": 6.05}, "gap": 2.15}, "one-shot HSE06": {"top": {"ionisation_energy": 9.08, "electron_affinity": 5.75}, "bottom": {"ionisation_energy": 9.08, "electron_affinity": 5.74}, "gap": 3.34}}, "about_the_sites": "Coordinations are Hoppe's effective ones, with their weighted bond lengths, and charges are Bader's. A vacancy's place is the undoped film's O site that is left over when the others are paired with the doped film's anions. Those often move so that two or more sites share the vacancy, and another of them, a few Å away, could then as well have been given.", "with_the_dopants": {"in the top layer": {"search": "PET-MAD relaxed 854 starts, of which 0 left the phase, and r²SCAN+rVV10 relaxed 1. Of PET-MAD's starts, 3 came from the forms that like dopants or hosts take.", "r²SCAN+rVV10_change_in_the_bonds_far_from_them_A": 0.01, "that_change_in_each_layer_from_the_top_A": [1.1, 0.19, 0.04, 0.01, 0.01, 0.01], "solution_energy_eV_per_Sc": {"r²SCAN+rVV10": 0.182, "r²SCAN": 0.158, "PBEsol": 0.206, "LDA": 0.287, "one-shot HSE06": 0.113, "methods_agree_on_the_sign": "yes"}, "change_from_the_undoped_film_in_the_top's_vacuum_over_the_bottom's_eV": {"r²SCAN+rVV10": -0.96, "r²SCAN": -0.96, "PBEsol": -0.88, "LDA": -0.87}, "the_film's_own_edges_eV": {"r²SCAN+rVV10": {"top": {"ionisation_energy": 7.23, "electron_affinity": 5.05}, "bottom": {"ionisation_energy": 8.19, "electron_affinity": 6.0}, "gap": 2.18}, "one-shot HSE06": {"top": {"ionisation_energy": 8.11, "electron_affinity": 4.74}, "bottom": {"ionisation_energy": 9.07, "electron_affinity": 5.7}, "gap": 3.37}}, "r²SCAN+rVV10_sites": [{"what": "Sc", "depth_under_the_top_layer_A": -0.01, "coordination": 5.9, "bond_A": 2.16, "bader_charge_e": 2.13}, {"what": "Sc", "depth_under_the_top_layer_A": -0.03, "distances_to_those_before_A": [2.99], "coordination": 5.8, "bond_A": 2.154, "bader_charge_e": 2.13}, {"what": "O vacancy", "depth_under_the_top_layer_A": 1.47, "distances_to_those_before_A": [3.53, 3.21]}]}, "in the second layer": {"search": "PET-MAD relaxed 802 starts, of which 0 left the phase, and r²SCAN+rVV10 relaxed 2. Of PET-MAD's starts, 3 came from the forms that like dopants or hosts take. The others ended +0.15 eV from this one.", "r²SCAN+rVV10_change_in_the_bonds_far_from_them_A": 0.01, "that_change_in_each_layer_from_the_top_A": [0.37, 0.34, 0.05, 0.02, 0.01, 0.0], "solution_energy_eV_per_Sc": {"r²SCAN+rVV10": 1.347, "r²SCAN": 1.277, "PBEsol": 1.225, "LDA": 1.266, "one-shot HSE06": 1.119, "methods_agree_on_the_sign": "yes"}, "change_from_the_undoped_film_in_the_top's_vacuum_over_the_bottom's_eV": {"r²SCAN+rVV10": -2.15, "r²SCAN": -2.15, "PBEsol": -1.98, "LDA": -1.98}, "the_film's_own_edges_eV": {"r²SCAN+rVV10": {"top": {"ionisation_energy": 6.04, "electron_affinity": 5.27}, "bottom": {"ionisation_energy": 8.19, "electron_affinity": 7.42}, "gap": 0.76}, "one-shot HSE06": {"top": {"ionisation_energy": 6.92, "electron_affinity": 4.94}, "bottom": {"ionisation_energy": 9.06, "electron_affinity": 7.08}, "gap": 1.98}}, "r²SCAN+rVV10_sites": [{"what": "Sc", "depth_under_the_top_layer_A": 3.27, "coordination": 5.6, "bond_A": 2.041, "bader_charge_e": 2.13}, {"what": "Sc", "depth_under_the_top_layer_A": 3.5, "distances_to_those_before_A": [3.41], "coordination": 5.8, "bond_A": 2.008, "bader_charge_e": 2.1}, {"what": "O vacancy", "depth_under_the_top_layer_A": 1.5, "distances_to_those_before_A": [3.33, 3.96]}]}, "in the middle": {"search": "PET-MAD relaxed 870 starts, of which 0 left the phase, and r²SCAN+rVV10 relaxed 2. Of PET-MAD's starts, 3 came from the forms that like dopants or hosts take. The others ended +0.05 eV from this one.", "r²SCAN+rVV10_change_in_the_bonds_far_from_them_A": 0.03, "that_change_in_each_layer_from_the_top_A": [0.01, 0.03, 0.27, 0.37, 0.06, 0.02], "solution_energy_eV_per_Sc": {"r²SCAN+rVV10": 1.617, "r²SCAN": 1.514, "PBEsol": 1.438, "LDA": 1.572, "one-shot HSE06": 1.396, "methods_agree_on_the_sign": "yes"}, "change_from_the_undoped_film_in_the_top's_vacuum_over_the_bottom's_eV": {"r²SCAN+rVV10": 0.71, "r²SCAN": 0.71, "PBEsol": 0.66, "LDA": 0.66}, "the_film's_own_edges_eV": {"r²SCAN+rVV10": {"top": {"ionisation_energy": 8.13, "electron_affinity": 6.84}, "bottom": {"ionisation_energy": 7.41, "electron_affinity": 6.13}, "gap": 1.28}, "one-shot HSE06": {"top": {"ionisation_energy": 9.01, "electron_affinity": 6.5}, "bottom": {"ionisation_energy": 8.3, "electron_affinity": 5.79}, "gap": 2.51}}, "r²SCAN+rVV10_sites": [{"what": "Sc", "depth_under_the_top_layer_A": 9.48, "coordination": 5.9, "bond_A": 2.057, "bader_charge_e": 2.13}, {"what": "Sc", "depth_under_the_top_layer_A": 6.61, "distances_to_those_before_A": [4.23], "coordination": 5.7, "bond_A": 2.042, "bader_charge_e": 2.14}, {"what": "O vacancy", "depth_under_the_top_layer_A": 8.43, "distances_to_those_before_A": [4.36, 3.4]}]}}, "r²SCAN+rVV10_structure_with_the_dopants_in_the_top_layer": {"cell_A": [[5.749, 0.0, 0.0], [0.0, 6.228, 0.0], [0.0, 0.0, 32.3]], "fractional_positions": {"O": "0.8004 0.9961 0.7828; 0.2330 0.0469 0.7826; 0.7951 0.5561 0.7591; 0.2374 0.4871 0.7591; 0.5948 0.2357 0.7302; 0.4392 0.8073 0.7299; 0.0152 0.0190 0.7058; 0.0151 0.5164 0.6808; 0.5151 0.5188 0.6789; 0.7591 0.8263 0.6453; 0.2724 0.2084 0.6453; 0.2694 0.8262 0.6442; 0.7606 0.2085 0.6442; 0.5154 0.5175 0.6051; 0.0154 0.5173 0.6047; 0.0155 0.0173 0.5847; 0.5155 0.0170 0.5824; 0.2656 0.3224 0.5460; 0.7657 0.3225 0.5459; 0.7657 0.7118 0.5459; 0.2656 0.7117 0.5459; 0.5157 0.0172 0.5090; 0.0157 0.0172 0.5086; 0.5159 0.5168 0.4867; 0.0159 0.5168 0.4867; 0.7662 0.8229 0.4498; 0.2659 0.8229 0.4498; 0.2659 0.2105 0.4497; 0.7662 0.2105 0.4497; 0.0161 0.5169 0.4113; 0.5162 0.5169 0.4113; 0.5164 0.0163 0.3916; 0.0164 0.0163 0.3914; 0.2664 0.3197 0.3531; 0.7664 0.3197 0.3531; 0.2664 0.7131 0.3530; 0.7664 0.7131 0.3530; 0.0165 0.0168 0.3169; 0.5165 0.0168 0.3169; 0.5165 0.5156 0.2930; 0.0165 0.5156 0.2930; 0.7665 0.8302 0.2525; 0.2665 0.8302 0.2525; 0.2665 0.2016 0.2522; 0.7665 0.2016 0.2522; 0.5165 0.5166 0.2172; 0.0165 0.5166 0.2172", "Ge": "0.5169 0.0211 0.7630; 0.5163 0.5215 0.7360; 0.0154 0.0176 0.6497; 0.2613 0.5177 0.6433; 0.7691 0.5165 0.6432; 0.5154 0.0169 0.6377; 0.2609 0.0169 0.5462; 0.7703 0.0172 0.5462; 0.5157 0.5171 0.5459; 0.0157 0.5171 0.5457; 0.5161 0.0167 0.4508; 0.0161 0.0167 0.4502; 0.7659 0.5166 0.4487; 0.2661 0.5167 0.4487; 0.2667 0.0164 0.3553; 0.7662 0.0164 0.3553; 0.5164 0.5163 0.3507; 0.0164 0.5163 0.3507; 0.0165 0.0161 0.2611; 0.5165 0.0161 0.2611; 0.2665 0.5160 0.2505; 0.7665 0.5160 0.2505", "Sc": "0.0572 0.7850 0.7508; 0.9753 0.2583 0.7502"}}, "notes_on_the_results": {"doubts": ["PET-MAD hasn't shown that the film with the dopants in the top layer returns to its phase with the host's own atoms put back, so its values may include a lasting rearrangement of the host."]}, "run_times": ["a crystal's r²SCAN+rVV10 relaxation in VASP, with steps from PET-MAD (6 atoms): 347 s on 16 vCPUs (AMD EPYC).", "a search of the faces with the learned potential PET-MAD, 4 runs (36 to 72 atoms): 103 to 192 s each on 16 vCPUs (AMD EPYC, Intel Xeon).", "a film's r²SCAN+rVV10 relaxation in VASP, with steps from PET-MAD (36 atoms): 1,713 s on 16 vCPUs (AMD EPYC).", "a film's r²SCAN+rVV10 relaxation in VASP, with steps from PET-MAD, 10 runs (71 to 72 atoms): 1,016 to 2,532 s each on 32 vCPUs (AMD EPYC, Intel Xeon).", "a search of the dopants' sites with the learned potential PET-MAD, 12 runs (71 atoms): 169 to 407 s each on 32 vCPUs (AMD EPYC, Intel Xeon).", "a search of the dopants' sites with the learned potential PET-MAD, 5 runs (71 atoms): 26 to 119 s each on 8 vCPUs (AMD EPYC, Intel Xeon).", "a film's single points in VASP, in r²SCAN+rVV10, r²SCAN, PBEsol and the LDA, with Bader's charges by critic2, 4 runs (71 to 72 atoms): 2,237 to 3,366 s each on 32 vCPUs (AMD EPYC).", "a film's one-shot HSE06 single point in VASP, after one in r²SCAN+rVV10, 4 runs (71 to 72 atoms): 2,948 to 3,992 s each on 32 vCPUs (AMD EPYC, Intel Xeon).", "a crystal's single points in VASP, in r²SCAN+rVV10, r²SCAN, PBEsol and the LDA, with Bader's charges by critic2 (12 atoms): 456 s on 8 vCPUs (AMD EPYC).", "a crystal's one-shot HSE06 single point in VASP, after one in r²SCAN+rVV10, 2 runs (6 to 12 atoms): 287 to 627 s each on 16 vCPUs (AMD EPYC, Intel Xeon).", "a crystal's r²SCAN+rVV10 relaxation in VASP, with steps from PET-MAD (40 atoms): 2,650 s on 32 vCPUs (AMD EPYC).", "a crystal's single points in VASP, in r²SCAN+rVV10, r²SCAN, PBEsol and the LDA, with Bader's charges by critic2 (40 atoms): 1,734 s on 32 vCPUs (AMD EPYC).", "a crystal's one-shot HSE06 single point in VASP, after one in r²SCAN+rVV10 (40 atoms): 1,648 s on 32 vCPUs (AMD EPYC).", "a crystal's single points in VASP, in r²SCAN+rVV10, r²SCAN, PBEsol and the LDA, with Bader's charges by critic2 (6 atoms): 267 s on 16 vCPUs (AMD EPYC).", "a film's r²SCAN+rVV10 single point in VASP, as a triplet (71 atoms): 3,968 s on 32 vCPUs (AMD EPYC)."]}